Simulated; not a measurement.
{"formula": "Sr3Ni2Ga3", "space_group": "C2/m", "property": "plasma frequency and Fermi velocity", "method": {"name": "r²SCAN", "program": "The DFT code and BoltzTraP2 26.3.1", "known_error": "In our tests on 28 metals, its plasma frequencies missed the measured ones by 13% in the median and were mostly too high, most of all in the magnets Fe and FeSn, at 1.7 and 2.6 times the measured."}, "notes": ["BoltzTraP2 interpolated the bands from 857 irreducible k-points. The sums over the Fermi surface are at 300 K, without spin–orbit coupling. The plasma frequency is Drude's, unscreened. All electrons are taken to have one mean free path λ, which isn't calculated. Correlations that make electrons heavier are left out."], "structure": {"cell": {"a": 17.408, "b": 4.094, "c": 5.533, "beta": 99.41}, "sites": [["Sr", "2a", 0, 0, 0], ["Sr", "4i", 0.1549, 0, 0.5649], ["Ni", "4i", 0.2217, 0, 0.0762], ["Ga", "2d", 0, 0.5, 0.5], ["Ga", "4i", 0.3455, 0, 0.9324]], "relaxed_in": "r²SCAN", "starting_structure": "a calculated one from the Alexandria database"}, "values": {"plasma_frequency_eV": 3.83, "rms_fermi_velocity_1e5_m_per_s": 5.42, "resistivity_times_mean_free_path_1e-16_ohm_m2": 18.8, "lowest_plasma_frequency_eV": 2.8, "highest_plasma_frequency_eV": 4.49, "resistivity_times_mean_free_path_along_best_axis_1e-16_ohm_m2": 14.3, "resistivity_times_mean_free_path_along_worst_axis_1e-16_ohm_m2": 31.1}, "ground_state": {"method": "r²SCAN", "program": "dft", "energy_above_hull_meV_per_atom": 47, "magnetic_order": "none"}, "notes_on_the_results": {"notes": ["The plasma frequency is 4.49 eV along b, 4.02 along a and 2.80 normal to the ab plane, with a root mean square of 3.83. On their own k-mesh, these sums have 0.47 states per eV and atom at the Fermi level.", "The resistivity times λ is 14.3 × 10⁻¹⁶ Ω m² along b, 17.4 at 2° from a and 31.1 at 2° from the normal to the ab plane, with a harmonic mean of 18.8."]}, "run_times": {"this_property": ["r²SCAN single point with band energies, 5 runs (8 atoms, 240 k-points): from 12 s (bands at 112 k-points) to 21 s (bands at 857 k-points) on 16 vCPUs (AMD EPYC), summing to 82 s.", "BoltzTraP2, band interpolation and Boltzmann transport, 3 runs (8 atoms, 5 bands): from 2 s (112 irreducible k-points) to 4 s (857 irreducible k-points) on 4 vCPUs (AMD EPYC), summing to 9 s.", "Together these used 22 vCPU-minutes."]}}